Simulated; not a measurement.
{"formula": "Mg4Ta2O9", "space_group": "P-3c1", "property": "a calculation that gave no result", "of": {"calculation": "a search for hops corrected by DFT", "settings": {"ion": "O", "by": "vacancy", "directions": 3}}, "method": {"name": "a search for hops corrected by DFT, for the crystal as relaxed in r²SCAN", "program": "UPET 0.3.1, and the DFT code"}, "notes": ["The remaining notes are on the crystal's structure and ground state.", "In a wide-gap oxide of Ti, V, Nb, Ta, Mo or W, the gap in r²SCAN is typically 0 to 15% below the measured edge of absorption, by our tests."], "structure": {"cell": {"a": 5.156, "c": 14.03}, "sites": [["Mg", "4d", "1/3", "2/3", 0.0162], ["Mg", "4d", "1/3", "2/3", 0.3094], ["Ta", "4c", 0, 0, 0.1426], ["O", "6f", 0.2885, 0, 0.25], ["O", "12g", 0.0287, 0.3467, 0.9153]], "relaxed_in": "r²SCAN", "starting_structure": "a measured one from the Crystallography Open Database"}, "ground_state": {"method": "r²SCAN", "program": "dft", "energy_above_hull_meV_per_atom": 0, "magnetic_order": "none"}, "notes_on_the_results": {"notes": ["No barrier is given for O by vacancies in all three directions, since DFT didn't settle the saddle in 10 steps from the learned potential's structure. The search ran in the learned potential PET-MAD, in a supercell of 90 atoms that repeats every 8.9 Å, with the crystal's lattice held. The vacancy is made by removing O²⁻, against a uniform background charge. As the potential relaxes it in this supercell, without DFT, the vacancy is lowest at O1. It is 0.43 eV higher at O2. Energies are counted from the vacancy's lowest form, and the potential's values, in the same supercell, are in brackets. Those values and all of the potential's other figures below come from structures that the potential relaxed and DFT didn't. The vacancy's hop calculated in r²SCAN is one from O2 to O2, of 2.79 Å along ⟨1 −1 0⟩, with its saddle at 2.27 eV (2.46). DFT's steps broke off before they had settled the saddle at 2.27 eV, so that energy is only the last step's, and is no result. The potential's own energies, on structures that it relaxed and DFT didn't, give 2.46 eV in this supercell. Taken as they stand, DFT's give a path in all three directions at 2.27 eV. That figure comes from a run that broke down, so it is no result. The path also needs 2 other kinds of hop, with lower saddles, which only the potential calculated. In the supercell the potential has 1.87 eV for the saddle that limits its own easiest path, and on the same structures, with no atom moved, a second potential, PET-OMat, has 1.53 eV."]}, "run_times": {"this_calculation": ["The learned potential PET-MAD, relaxations and nudged elastic bands for a vacancy's hops, then single points of the smaller cell in PET-OMat (89 atoms, at least 9 paths, minima and saddles relaxed again with 269 atoms): 21 min on 16 vCPUs (AMD EPYC).", "The learned potential PET-MAD, finite-difference Hessian to precondition DFT's steps, 2 runs (89 atoms): 84 s to 1.8 min each on 4 vCPUs (AMD EPYC).", "r²SCAN single point, 18 runs (89 atoms, 1 k-point, charged cell): 16 to 24 s each on 4 vCPUs (AMD EPYC), summing to 5.8 min.", "Together these used 6.3 vCPU-hours."]}}